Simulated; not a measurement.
{"material": "amorphous SiO₂/largely crystalline HfO₂ with an oxide layer of 50% Sc and 50% Y", "family": "dipole layers between amorphous silica and largely crystalline hafnia", "design": {"dopant": "Y", "codopant": "Sc", "share": 50}, "added_cations_1e14_per_cm2": {"Sc": 3.63, "Y": 3.63}, "method": "Learned potentials made this structure. NEP89 quenched the two films, and PET-MAD relaxed them, and then, with every mass set to 25 u, melted the middle of the stack at 5000 K, held it at 3200 K for 4.5 ps, cooled it to 1400 K in 9 ps and then to 100 K, and relaxed it. r²SCAN at 500 eV (PAW, Γ point, dipole correction) then relaxed it for up to 12 steps, towards 0.12 eV/Å. Atoms tagged 0 stayed where the potentials put them, and those tagged 2 moved as one body. The undoped stacks' and crystalline oxides' values were calculated beforehand in the DFT code, with the same PAW files. A threshold shift is the vacuum step of a blank, which is the same stack with a layer of HfO₂, less this stack's.", "check_against_measurements": "This method missed its check: for six elements, differences between mean shifts were 0.32 V off, where 0.25 was allowed and predicting no change gives 0.44. That supports a large change's direction, and not its size. The other quantities are unchecked. Measured with Sc alone, in other stacks: −0.05 V for a whole film of its oxide, with fixed charge taken out (Adachi et al., ECS Transactions 11(4), 157, 2007). Measured with Y alone, in other stacks: −0.14 V for 0.1 nm of its oxide, and −0.22 V for 0.7 nm (Zheng et al., IEEE Transactions on Electron Devices, 2022).", "limits": "There is no silicon channel, gate metal or fixed charge, and the layer was put at the interface by hand. The potentials have no explicit long-range electrostatics. PET-MAD's energies favour large dipoles more than r²SCAN's do, so it probably exaggerates differences between layers. The slab's free faces can set its gap. The melt's height is fixed by an assumed volume for each oxide, which the added thickness mostly repeats.", "note": "This is one small glass. Its step scatters from glass to glass by 0.6 to 1.2 V, depending on the layer, so only the mean of many is a prediction. A state's shares are as the DFT code divides it among the atoms, and another division would give other shares.", "zero_of_the_shifts": "The blank only adds HfO₂ to HfO₂, which should shift nothing, yet its vacuum step lies 0.26 ± 0.05 V from that of the stack with no layer, for an unknown cause. So the zero of these shifts is unsure by about that much, and those from the blank were mostly more negative than the measured ones.", "threshold_shift_of_all_cells_V": {"mean": -0.287, "standard_error": 0.081, "cells": 128, "mean_from_the_stack_with_no_layer": -0.023}, "r2SCAN": {"vacuum_step_hafnia_less_silica_eV": -1.071, "slab_gap_eV": 4.366, "highest_filled_state_shares": {"Si": 0.01, "O": 0.95, "Hf": 0.02, "Sc": 0.0, "Y": 0.02}, "lowest_empty_state_shares": {"Si": 0.02, "O": 0.5, "Hf": 0.4, "Sc": 0.04, "Y": 0.04}, "threshold_shift_V": -0.402, "largest_force_left_eV_per_angstrom": 0.096, "dopants": {"Sc": {"effective_coordination_number": 4.47, "oxygen_bond_angstrom": 2.029, "share_of_its_oxygens_on_Si": 0.31, "share_of_its_oxygens_on_Hf": 0.75}, "Y": {"effective_coordination_number": 5.04, "oxygen_bond_angstrom": 2.252, "share_of_its_oxygens_on_Si": 0.45, "share_of_its_oxygens_on_Hf": 0.55}}, "Si_O_Si_bridges": 41, "oxygens_on_one_Si": 14, "O_O_bonds": 0}, "structure_from_the_learned_potentials": {"cell_angstrom": [10.5, 10.5, 29.0], "elements": "Si Si O O O O O Si O O Si O O O Si O O O Si O O Si Si O O O O Si O O O O Si O Si O Si O Si O O O O O Si O Si Si Si O O Si Si O O O O O O Si O O O O O Si O Si Si O Si O O O O Hf O Hf Hf Hf O O O O O O Hf Hf Hf O O O Hf Hf Hf O O O O O Hf O O O O Hf Hf O O Hf O Hf O O O Hf Hf O O O Hf Hf O O Hf O Hf Hf O Hf O Hf O O O O O O O O O O O O Sc Y O O Sc O O Y Y O O O O Sc O O Y O Sc O", "tags": "00011101010000001100100100011011000111101101111110000000010110110001011022212212211211211212211211212222111122221212121212111122212211111111222211111111111111111111", "positions_angstrom": [[7.484, 8.54, 6.205], [7.099, 0.85, 6.193], [1.597, 6.34, 5.862], [5.446, 0.302, 12.008], [6.922, 2.333, 11.06], [6.43, 8.707, 13.317], [4.735, 9.194, 8.871], [10.338, 9.917, 15.614], [6.748, 2.186, 5.327], [9.666, 2.75, 11.235], [2.865, 2.581, 6.33], [6.34, 3.605, 7.437], [8.898, 7.745, 6.251], [1.711, 3.65, 5.893], [1.023, 4.974, 6.504], [5.766, 0.5, 7.093], [4.632, 6.514, 10.902], [1.487, 7.522, 13.467], [5.43, 6.338, 5.968], [4.28, 2.982, 5.69], [6.828, 5.753, 12.327], [6.027, 9.98, 8.343], [9.657, 0.68, 8.023], [2.767, 4.981, 12.038], [5.428, 6.012, 7.583], [2.886, 7.628, 7.819], [1.308, 4.886, 8.106], [3.292, 5.601, 10.664], [10.208, 5.356, 10.428], [9.919, 5.189, 6.312], [6.559, 0.272, 9.655], [8.238, 3.022, 13.26], [6.574, 5.019, 8.22], [10.076, 2.051, 8.818], [5.82, 3.424, 5.896], [0.816, 0.726, 10.872], [5.749, 1.238, 10.73], [2.05, 6.409, 9.995], [0.639, 9.721, 10.314], [6.456, 7.503, 5.538], [4.38, 1.877, 10.134], [1.773, 2.912, 10.179], [7.07, 8.876, 7.753], [10.451, 8.858, 11.529], [6.26, 6.239, 10.862], [6.533, 4.992, 9.822], [0.078, 8.126, 13.063], [5.526, 10.087, 13.502], [8.293, 2.09, 11.899], [3.097, 2.569, 7.929], [2.08, 8.963, 5.733], [1.762, 10.338, 6.563], [2.645, 7.499, 6.214], [8.332, 1.097, 7.213], [2.472, 10.2, 8.007], [7.482, 9.965, 5.393], [10.321, 6.966, 8.263], [2.095, 9.021, 10.03], [4.007, 6.961, 5.525], [0.675, 5.899, 9.261], [9.846, 0.963, 15.333], [2.395, 1.121, 5.809], [9.887, 9.966, 9.198], [3.806, 4.401, 9.684], [0.201, 0.15, 6.893], [9.241, 6.435, 7.142], [7.943, 5.784, 7.833], [0.361, 2.152, 10.249], [3.154, 8.936, 8.741], [7.398, 2.623, 16.144], [3.261, 2.91, 9.486], [5.884, 4.93, 5.24], [5.572, 4.23, 21.743], [5.574, 7.731, 21.736], [8.099, 0.737, 21.937], [7.972, 5.814, 18.232], [8.096, 7.735, 21.934], [4.315, 0.731, 23.32], [5.212, 0.69, 19.507], [9.565, 4.233, 23.332], [2.845, 7.728, 21.927], [3.851, 0.878, 17.837], [4.32, 6.422, 19.046], [0.324, 0.744, 21.739], [1.198, 2.538, 20.011], [8.94, 3.884, 18.809], [4.316, 4.229, 23.326], [2.629, 9.592, 17.982], [2.523, 5.402, 13.932], [5.605, 2.483, 23.7], [9.058, 1.095, 18.618], [0.321, 4.231, 21.749], [9.565, 7.734, 23.321], [5.649, 7.779, 19.623], [0.218, 4.438, 19.621], [3.166, 2.477, 23.755], [4.268, 9.326, 19.319], [6.548, 4.314, 17.958], [0.357, 9.486, 23.683], [1.604, 9.583, 20.048], [1.733, 9.482, 22.216], [0.323, 7.73, 21.739], [2.849, 0.734, 21.93], [3.166, 9.479, 23.741], [9.565, 9.297, 19.575], [0.197, 0.56, 19.656], [2.65, 2.447, 18.361], [3.606, 4.048, 14.737], [8.415, 5.989, 23.754], [9.568, 0.735, 23.324], [5.576, 0.741, 21.741], [1.729, 2.481, 22.229], [1.801, 6.081, 15.91], [5.604, 9.482, 23.688], [7.027, 7.595, 10.473], [6.981, 5.983, 22.226], [7.642, 2.471, 18.229], [8.097, 4.234, 21.946], [3.934, 6.843, 14.118], [3.166, 5.984, 23.752], [0.275, 4.89, 16.085], [6.984, 9.486, 22.224], [3.95, 2.372, 19.872], [1.546, 5.876, 20.1], [8.069, 9.654, 18.305], [3.783, 4.009, 17.684], [4.314, 7.728, 23.316], [1.729, 5.978, 22.228], [8.418, 9.484, 23.752], [8.086, 1.538, 14.671], [0.355, 5.986, 23.7], [6.981, 2.485, 22.231], [1.41, 9.615, 15.953], [6.611, 2.394, 19.974], [1.596, 7.805, 18.163], [6.748, 9.574, 20.09], [6.756, 6.007, 20.09], [9.172, 5.784, 16.611], [6.602, 0.608, 17.996], [1.352, 0.783, 18.056], [8.417, 2.484, 23.76], [5.605, 5.982, 23.692], [0.357, 2.481, 23.703], [2.845, 4.23, 21.943], [2.94, 6.506, 17.592], [5.354, 3.928, 16.004], [9.282, 7.162, 12.849], [9.572, 6.214, 19.384], [2.883, 8.475, 14.863], [1.037, 3.96, 17.752], [10.069, 9.237, 14.124], [8.024, 8.876, 11.78], [9.34, 5.025, 12.371], [4.069, 9.768, 14.042], [9.235, 9.382, 16.69], [6.396, 0.566, 14.463], [0.375, 4.685, 14.079], [5.898, 6.721, 13.928], [6.274, 5.713, 15.46], [3.623, 8.244, 16.741], [5.069, 4.356, 19.586], [8.408, 0.583, 12.424], [0.397, 7.707, 19.703], [7.135, 7.764, 18.153]]}, "structure_after_r2SCAN": {"cell_angstrom": [10.5, 10.5, 29.0], "elements": "Si Si O O O O O Si O O Si O O O Si O O O Si O O Si Si O O O O Si O O O O Si O Si O Si O Si O O O O O Si O Si Si Si O O Si Si O O O O O O Si O O O O O Si O Si Si O Si O O O O Hf O Hf Hf Hf O O O O O O Hf Hf Hf O O O Hf Hf Hf O O O O O Hf O O O O Hf Hf O O Hf O Hf O O O Hf Hf O O O Hf Hf O O Hf O Hf Hf O Hf O Hf O O O O O O O O O O O O Sc Y O O Sc O O Y Y O O O O Sc O O Y O Sc O", "tags": "00011101010000001100100100011011000111101101111110000000010110110001011022212212211211211212211211212222111122221212121212111122212211111111222211111111111111111111", "positions_angstrom": [[7.484, 8.54, 6.205], [7.099, 0.85, 6.193], [1.597, 6.34, 5.862], [5.453, 0.417, 11.978], [6.956, 2.399, 10.943], [6.387, 8.808, 13.248], [4.735, 9.194, 8.871], [10.282, 10.07, 15.487], [6.748, 2.186, 5.327], [9.707, 2.77, 11.219], [2.865, 2.581, 6.33], [6.34, 3.605, 7.437], [8.898, 7.745, 6.251], [1.711, 3.65, 5.893], [1.023, 4.974, 6.504], [5.766, 0.5, 7.093], [4.613, 6.591, 10.822], [1.42, 7.596, 13.394], [5.43, 6.338, 5.968], [4.28, 2.982, 5.69], [6.771, 5.833, 12.291], [6.027, 9.98, 8.343], [9.657, 0.68, 8.023], [2.815, 5.012, 11.991], [5.428, 6.012, 7.583], [2.886, 7.628, 7.819], [1.308, 4.886, 8.106], [3.297, 5.643, 10.613], [10.187, 5.363, 10.398], [9.919, 5.189, 6.312], [6.565, 0.275, 9.648], [8.183, 3.118, 13.163], [6.574, 5.019, 8.22], [10.076, 2.051, 8.818], [5.82, 3.424, 5.896], [0.861, 0.737, 10.817], [5.772, 1.303, 10.68], [2.028, 6.43, 9.982], [0.637, 9.735, 10.281], [6.456, 7.503, 5.538], [4.403, 1.934, 10.095], [1.789, 2.95, 10.167], [7.07, 8.876, 7.753], [10.412, 8.905, 11.482], [6.238, 6.304, 10.814], [6.527, 5.025, 9.818], [0.009, 8.194, 13.01], [5.498, 10.191, 13.463], [8.298, 2.16, 11.825], [3.097, 2.569, 7.929], [2.08, 8.963, 5.733], [1.762, 10.338, 6.563], [2.645, 7.499, 6.214], [8.332, 1.097, 7.213], [2.472, 10.2, 8.007], [7.482, 9.965, 5.393], [10.321, 6.966, 8.263], [2.088, 9.014, 10.021], [4.007, 6.961, 5.525], [0.668, 5.902, 9.25], [9.844, 1.123, 15.175], [2.395, 1.121, 5.809], [9.872, 9.973, 9.185], [3.81, 4.453, 9.623], [0.201, 0.15, 6.893], [9.241, 6.435, 7.142], [7.943, 5.784, 7.833], [0.389, 2.17, 10.233], [3.154, 8.936, 8.741], [7.381, 2.791, 16.023], [3.271, 2.954, 9.469], [5.884, 4.93, 5.24], [5.451, 4.426, 21.593], [5.454, 7.927, 21.587], [7.979, 0.933, 21.788], [7.864, 5.992, 18.089], [7.976, 7.931, 21.784], [4.195, 0.926, 23.171], [5.117, 0.884, 19.365], [9.444, 4.429, 23.183], [2.725, 7.923, 21.778], [3.764, 1.072, 17.692], [4.236, 6.612, 18.92], [0.204, 0.939, 21.589], [1.101, 2.721, 19.868], [8.807, 4.082, 18.758], [4.196, 4.424, 23.176], [2.556, 9.765, 17.843], [2.463, 5.487, 13.855], [5.485, 2.678, 23.55], [8.971, 1.288, 18.479], [0.2, 4.427, 21.6], [9.445, 7.93, 23.172], [5.564, 7.969, 19.474], [0.11, 4.627, 19.483], [3.045, 2.672, 23.605], [4.181, 9.514, 19.177], [6.44, 4.473, 17.822], [0.236, 9.681, 23.534], [1.506, 9.77, 19.9], [1.613, 9.677, 22.066], [0.202, 7.925, 21.589], [2.729, 0.93, 21.78], [3.046, 9.674, 23.592], [9.472, 9.49, 19.42], [0.109, 0.75, 19.503], [2.551, 2.628, 18.22], [3.503, 4.119, 14.675], [8.295, 6.184, 23.604], [9.448, 0.93, 23.174], [5.455, 0.937, 21.591], [1.609, 2.677, 22.079], [1.703, 6.213, 15.808], [5.484, 9.678, 23.538], [7.014, 7.649, 10.417], [6.861, 6.179, 22.076], [7.553, 2.658, 18.114], [7.976, 4.43, 21.796], [3.854, 6.946, 14.038], [3.046, 6.179, 23.602], [0.168, 5.034, 15.954], [6.863, 9.681, 22.075], [3.843, 2.557, 19.727], [1.446, 6.066, 19.944], [7.974, 9.85, 18.169], [3.656, 4.225, 17.564], [4.193, 7.924, 23.166], [1.608, 6.174, 22.078], [8.297, 9.68, 23.602], [8.044, 1.654, 14.591], [0.235, 6.181, 23.55], [6.861, 2.68, 22.081], [1.346, 9.76, 15.822], [6.501, 2.58, 19.843], [1.509, 7.993, 18.02], [6.652, 9.77, 19.94], [6.666, 6.198, 19.938], [9.047, 5.896, 16.455], [6.505, 0.81, 17.856], [1.26, 0.954, 17.901], [8.297, 2.679, 23.61], [5.484, 6.178, 23.543], [0.237, 2.676, 23.553], [2.725, 4.426, 21.794], [2.84, 6.654, 17.493], [5.264, 4.043, 15.901], [9.212, 7.236, 12.794], [9.495, 6.415, 19.186], [2.816, 8.589, 14.755], [0.9, 4.108, 17.616], [9.991, 9.33, 14.034], [7.98, 8.966, 11.718], [9.262, 5.106, 12.314], [4.029, 9.891, 13.973], [9.15, 9.582, 16.553], [6.37, 0.651, 14.436], [0.315, 4.783, 13.962], [5.818, 6.841, 13.847], [6.177, 5.821, 15.369], [3.554, 8.384, 16.628], [4.967, 4.544, 19.45], [8.372, 0.662, 12.368], [0.3, 7.902, 19.552], [7.055, 7.952, 18.01]]}, "run_times": ["melt and quench of 2 cells with the learned potential PET-MAD, 64 runs (164 atoms): 2,066 to 5,312 s each on 4 vCPUs (AMD EPYC, Intel Xeon).", "r²SCAN relaxation, 128 runs (164 atoms): 88 to 698 s each on 16 vCPUs (AMD EPYC, Intel Xeon).", "HSE06 single point, 4 runs (164 atoms): 453 to 908 s each on 16 vCPUs (AMD EPYC, Intel Xeon)."]}